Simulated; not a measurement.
{"formula": "CoCl2·H2O", "space_group": "Pna2_1", "property": "altermagnetism and spin splitting", "method": {"name": "r²SCAN+U+rVV10 (U = 2.3 eV on Co)", "program": "dft", "known_error": "Its classing of a given order agreed with a second analysis for all 137 antiferromagnets in our tests, and r²SCAN overstated the largest splitting by 40% in the one metal that we set against photoemission (Yang et al., arXiv:2405.12575)."}, "notes": ["These values belong to the calculated collinear order, which may well not be the real one, and another order would have others.", "A mean splitting is over a k-mesh with points where symmetry allows no splitting, which in our tests made it typically 5% too low, and can hide most of a small one.", "The remaining notes are on the crystal's structure and ground state.", "In our tests on five chlorides and bromides, the gap in r²SCAN with a U was up to 1.5 eV too narrow.", "r²SCAN+U+rVV10 can choose the wrong magnetic order, or give one to a crystal that really has none.", "With a U, an order of the d orbitals can distort a crystal far more than it really does."], "structure": {"cell": {"a": 8.766, "b": 11.14, "c": 3.503}, "sites": [["Co", "4a", 0.179, 0.0206, 0], ["O", "4a", 0.1646, 0.6513, 0.4928], ["H", "4a", 0.0549, 0.6402, 0.5158], ["H", "4a", 0.1899, 0.7362, 0.5119], ["Cl", "4a", 0.0316, 0.1281, 0.4977], ["Cl", "4a", 0.1892, 0.4101, 0.0025]], "relaxed_in": "r²SCAN+U+rVV10 (U = 2.3 eV on Co)", "starting_structure": "a measured one from the Crystallography Open Database"}, "values": {"is_altermagnet": true, "largest_spin_moment_within_a_sphere_μB": 2.55, "wave_type": "d", "mean_splitting_in_the_top_1_eV_of_filled_states_eV": 0.007, "mean_splitting_in_the_bottom_1_eV_of_empty_states_eV": 0.0, "largest_splitting_in_those_filled_states_eV": 0.091, "is_clearly_below_other_sorts_of_order": false, "best_other_order_less_best_altermagnet_meV_per_magnetic_atom": 0.1}, "ground_state": {"method": "r²SCAN+U+rVV10", "program": "dft", "energy_above_hull_meV_per_atom": 0, "magnetic_order": "antiferromagnetic"}, "notes_on_the_results": {"notes": ["In the calculated order, spins are parallel out to 5.91 Å, and opposed in all of the Co–Co pairs at 5.97 Å and in none at 6.14 Å. The real crystal's pattern can be another.", "It is an altermagnet, of d-wave type. No translation or inversion takes one spin's atoms to the other's, but a glide reflection does. So the two spins' bands are split, with a sign that changes across two surfaces through Γ. Of the orders that were searched, the best that isn't an altermagnet lies within 0.5 meV per Co of it, which is too close to rank. That compares the best order of each sort on the structure and k-points of the search's rougher runs, and so leaves out what each gains by relaxing. The two oppose about the same shares of the near pairs of spins, so a list of orders by those shares may show them as one. An order that alternates from cell to cell is no altermagnet. For each of the 7 distinct ways to double the cell, the one that is most like this order was also run, with no atom moved from this order's own relaxed structure. The lowest of those, which alternates across the (100) planes, lies within 0.5 meV per Co of it, which is too close to rank. The energy that is given for the best other order counts the lowest of the doubled cells too.", "The splittings leave out spin–orbit coupling, and are between each band and the same band of the other spin at its k-point. The largest splitting found in the top 1 eV of the filled states is 0.091 eV, between −0.75 and −0.66 eV from the valence top, at a point near k = (0.28, 0.28, 0.02). Bands are paired in order of energy, which understates a splitting where they cross. Here k is in the reciprocal axes of the conventional cell.", "Its class and wave type belong to the distorted crystal, and can be others in space group Pnma, with which the relaxation began.", "The remaining notes are on the crystal's structure and ground state.", "The crystal's relaxation began in space group Pnma with 24 atoms in the primitive cell, and didn't keep that symmetry."]}, "run_times": {"this_property": ["r²SCAN+U+rVV10 single point, 8 runs (spin-polarised): from 31 s (24 atoms, 80 k-points) to 97 s (48 atoms, 40 k-points) on 16 vCPUs (AMD EPYC), summing to 8.4 min."]}}